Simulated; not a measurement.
{"formula": "MgPaPuO6", "space_group": "P-31c", "property": "effective masses", "method": {"name": "r²SCAN without spin–orbit coupling or phonons, as the bare bands' conductivity masses, averaged over each edge's carriers at 300 K", "program": "The DFT code and BoltzTraP2 26.3.1"}, "notes": ["A carrier's mass is the harmonic mean over directions.", "The distance to the next band is the least at one k-point, among the states within 0.1 eV of the edge.", "A density-of-states mass is that of one band with both spins which would hold as many carriers.", "The moments are held in their order, which a real crystal may have lost at 300 K. Another order, even of nearly the same energy, can halve or double a heavy mass.", "Values are capped at 50 mₑ. A heavier mass is only rough, and the interpolation's noise can make it far too light.", "In reality an actinide's 5f bands are much changed by spin–orbit coupling and by correlation, which are left out, so the figures for any edge that is made of them are only a rough guide.", "The remaining notes are on the crystal's structure and ground state.", "Few compounds of Pa have been made, so a missing competing phase is likelier than usual.", "A partly filled 5f shell has several states in r²SCAN, and a calculation can end in one that is up to 0.1 eV per atom above the lowest, with another gap and another ranking of the magnetic orders.", "r²SCAN puts the filled 5f levels of plutonium too high and the empty ones too low, so the real gap may be much wider than r²SCAN's, as it was by 1.5 to 2 eV in our tests of three dioxides.", "r²SCAN can choose the wrong magnetic order, or give one to a crystal that really has none."], "caution": "Some of these results are doubtful; see the notes after them.", "structure": {"cell": {"a": 5.372, "c": 9.643}, "sites": [["Mg", "2c", "1/3", "2/3", 0.25], ["Pa", "2b", 0, 0, 0], ["Pu", "2d", "2/3", "1/3", 0.25], ["O", "12i", 0.004, 0.3365, 0.1316]], "relaxed_in": "r²SCAN", "starting_structure": "a calculated one from the Alexandria database"}, "values": {"electron_mass_mₑ": "over 50", "electron_masses_by_direction_mₑ": {"in the ab plane": "over 50", "along c": "over 50"}, "electron_density_of_states_mass_mₑ": 37, "effective_density_of_conduction_states_at_300_K_per_cm3": 5.7e+21, "conduction_bottom_at": "M", "distance_to_the_next_conduction_band_of_its_spin_eV": 0.0, "distance_to_the_conduction_bottom_of_the_other_spin_eV": 0.36, "hole_mass_mₑ": 4.5, "hole_masses_by_direction_mₑ": {"in the ab plane": 5.0, "along c": 3.8}, "hole_density_of_states_mass_mₑ": 4.0, "effective_density_of_valence_states_at_300_K_per_cm3": 2e+20, "valence_top_at": "Γ", "distance_to_the_next_valence_band_of_its_spin_eV": 0.0, "distance_to_the_valence_top_of_the_other_spin_eV": 0.37}, "ground_state": {"method": "r²SCAN", "program": "dft", "energy_above_hull_meV_per_atom": 80, "magnetic_order": "ferromagnetic"}, "notes_on_the_results": {"notes": ["The conduction band comes within 0.02 eV of its bottom at Γ too.", "Electrons, whose edge lies at M: 440 mₑ in the ab plane and 1400 along c, with a harmonic mean of 570. Their band comes within 0.02 eV of that edge at Γ, where the gap counts as direct. Their density-of-states mass, that of one band with both spins which would hold as many carriers as all their valleys do, is 37.3 mₑ. At the edge's own wavevector, the next band of its spin lies 0.01 eV higher. Among the states within 0.1 eV of the edge, that vertical distance falls to zero. The other spin's edge lies about 0.36 eV higher.", "Two bands of one spin meet at the valence top, to within 5 meV.", "HSE06 puts a band edge in another valley, so the masses may differ from these.", "The gap of these bands, 1.26 eV, is well under HSE06's, 2.66, so their edges may be other states than the real ones, or have other shapes.", "The remaining notes are on the crystal's structure and ground state.", "The ground state's moments on plutonium are the spins alone, without the orbital moments that spin–orbit coupling brings. The real moments on plutonium, and their order, may be quite different, or they may vanish."], "on_the_method": {"known_error": "We have no test on magnets or on bands as narrow as its electrons' and holes', whose masses depend strongly on the functional, and whose real carriers often hop as small polarons."}}, "run_times": {"this_property": ["r²SCAN single point with band energies, 5 runs (18 atoms, 180 k-points, spin-polarised): from 3.8 min (bands at 65 k-points) to 7.1 min (bands at 320 k-points) on 16 vCPUs (Intel Xeon), summing to 28 min.", "BoltzTraP2, band interpolation and Boltzmann transport (18 atoms, 14 bands, 594 irreducible k-points): 9 s on 4 vCPUs (AMD EPYC).", "Together these used 7.6 vCPU-hours."]}}